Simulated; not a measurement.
{"material": "amorphous SiO₂/largely crystalline HfO₂ with an oxide layer of 50% Ge and 50% Pm", "family": "dipole layers between amorphous silica and largely crystalline hafnia", "design": {"dopant": "Pm", "codopant": "Ge", "share": 50}, "added_cations_1e14_per_cm2": {"Ge": 3.63, "Pm": 3.63}, "method": "Learned potentials made this structure. NEP89 quenched the two films, and PET-MAD relaxed them, and then, with every mass set to 25 u, melted the middle of the stack at 5000 K, held it at 3200 K for 4.5 ps, cooled it to 1400 K in 9 ps and then to 100 K, and relaxed it. r²SCAN in our DFT code at 500 eV (PAW, Γ point, dipole correction) then relaxed it for up to 12 steps, towards 0.12 eV/Å. Atoms tagged 0 stayed where the potentials put them, and those tagged 2 moved as one body. The undoped stacks' and crystalline oxides' values were calculated beforehand in our DFT code, with the same PAW files. A threshold shift is the vacuum step of a blank, which is the same stack with a layer of HfO₂, less this stack's. The learned potential is poor for open 4f shells, so it melted La in place of Pm, and only the DFT relaxation tells the two apart. There Pm is trivalent, with its 4f electrons held in the core, so their levels are left out of the gap.", "check_against_measurements": "This method missed its check: for six elements, differences between mean shifts were 0.32 V off, where 0.25 was allowed and predicting no change gives 0.44. That supports a large change's direction, and not its size. The other quantities are unchecked. No measured shift was compared for Ge. No measured shift was compared for Pm.", "limits": "There is no silicon channel, gate metal or fixed charge, and the layer was put at the interface by hand. The potentials have no explicit long-range electrostatics. PET-MAD's energies favour large dipoles more than r²SCAN's do, so it probably exaggerates differences between layers. The slab's free faces can set its gap. The melt's height is fixed by an assumed volume for each oxide, which the added thickness mostly repeats.", "note": "This is one small glass. Its step scatters from glass to glass by 0.6 to 1.2 V, depending on the layer, so only the mean of many is a prediction. A state's shares are as our DFT code divides it among the atoms, and another division would give other shares.", "caution": "Some of these results are doubtful; see the notes after them.", "zero_of_the_shifts": "The blank only adds HfO₂ to HfO₂, which should shift nothing, yet its vacuum step lies 0.26 ± 0.05 V from that of the stack with no layer, for an unknown cause. So the zero of these shifts is unsure by about that much, and those from the blank were mostly more negative than the measured ones. This layer's mean shift is negative from the blank and positive from the stack with no layer, so the calculation doesn't show which way it moves a threshold.", "threshold_shift_of_all_cells_V": {"mean": -0.233, "standard_error": 0.072, "cells": 126, "mean_from_the_stack_with_no_layer": 0.036}, "r2SCAN": {"vacuum_step_hafnia_less_silica_eV": -0.798, "slab_gap_eV": 4.023, "highest_filled_state_shares": {"Si": 0.0, "O": 0.95, "Hf": 0.04, "Pm": 0.01, "Ge": 0.0}, "lowest_empty_state_shares": {"Si": 0.0, "O": 0.5, "Hf": 0.45, "Pm": 0.01, "Ge": 0.04}, "threshold_shift_V": -0.742, "largest_force_left_eV_per_angstrom": 0.483, "dopants": {"Ge": {"effective_coordination_number": 3.96, "oxygen_bond_angstrom": 1.756, "share_of_its_oxygens_on_Si": 0.21, "share_of_its_oxygens_on_Hf": 0.64}, "Pm": {"effective_coordination_number": 5.66, "oxygen_bond_angstrom": 2.377, "share_of_its_oxygens_on_Si": 0.2, "share_of_its_oxygens_on_Hf": 0.8}}, "Si_O_Si_bridges": 45, "oxygens_on_one_Si": 6, "O_O_bonds": 0}, "structure_from_the_learned_potentials": {"cell_angstrom": [10.5, 10.5, 30.0], "elements": "Si O Si O O O O Si Si Si O Si Si O O O O O Si O O O Si Si O O Si O O Si Si O Si O O O O O Si O O Si O O O O O Si Si O O O O Si Si O O O O O O Si Si O O O O Si O Si O O O Hf Hf O Hf Hf O Hf Hf O O O O O O O O O Hf Hf Hf O O O O O O O Hf Hf Hf Hf O O O O Hf O O O Hf O O Hf O O O O O Hf O O O O O Hf O O O O Hf O Hf Hf Hf Hf O O O O O Hf O O Pm O O O Pm Ge O Ge O Pm O Ge Pm O Ge O O O O O", "tags": "1111100100001101100111010101011000010011100001010010110000011100101110112221112112112111112221111212111212121111121222121121221211121111121112211111111111111111111111", "positions_angstrom": [[7.459, 6.783, 10.124], [8.912, 9.444, 12.562], [1.612, 4.104, 10.807], [3.651, 0.959, 15.609], [7.094, 0.359, 9.822], [4.228, 0.771, 6.257], [3.615, 0.023, 8.612], [10.196, 6.316, 10.391], [8.544, 1.323, 6.373], [1.654, 8.799, 6.877], [7.317, 7.693, 6.354], [6.32, 3.353, 6.409], [6.29, 4.509, 13.836], [6.945, 2.962, 10.692], [10.498, 6.438, 8.798], [8.663, 5.824, 10.614], [8.527, 1.646, 12.447], [3.289, 8.769, 6.708], [4.272, 9.977, 7.226], [6.179, 6.838, 11.096], [4.014, 7.036, 9.96], [7.71, 5.218, 13.821], [1.027, 1.058, 6.088], [5.79, 2.937, 9.485], [3.034, 5.487, 8.274], [4.897, 1.648, 9.991], [7.544, 6.204, 6.997], [10.451, 7.792, 11.054], [8.376, 9.32, 8.237], [5.683, 0.324, 10.618], [7.017, 2.131, 12.118], [3.107, 3.1, 7.383], [0.102, 6.146, 7.218], [7.594, 2.522, 5.824], [7.888, 10.376, 5.957], [9.208, 0.303, 14.719], [9.104, 5.886, 6.69], [1.35, 9.315, 8.419], [1.618, 1.249, 11.849], [9.663, 10.305, 10.236], [0.562, 5.249, 11.209], [2.081, 4.222, 7.918], [1.308, 1.248, 7.694], [0.946, 4.78, 6.911], [2.177, 1.953, 5.31], [1.457, 2.85, 11.789], [8.712, 1.345, 8.017], [4.841, 7.772, 11.146], [7.343, 9.203, 6.957], [6.665, 4.953, 6.416], [6.076, 0.799, 12.116], [1.139, 9.95, 5.83], [5.046, 9.338, 10.729], [3.889, 5.452, 9.661], [8.544, 0.18, 9.141], [5.803, 9.532, 7.349], [6.145, 2.661, 7.887], [0.892, 7.412, 6.569], [7.179, 6.339, 8.576], [6.445, 2.941, 13.385], [1.367, 3.652, 9.267], [9.33, 0.409, 13.123], [2.012, 0.276, 8.805], [4.918, 3.121, 5.572], [3.072, 4.773, 10.896], [10.025, 1.533, 5.728], [1.817, 0.685, 10.354], [9.306, 8.93, 11.085], [5.15, 4.436, 9.497], [3.613, 2.255, 6.083], [4.084, 7.681, 12.59], [8.009, 8.28, 10.407], [2.176, 9.677, 22.841], [9.182, 8.006, 23.971], [0.442, 5.569, 22.363], [9.502, 9.627, 20.279], [9.263, 2.631, 21.793], [0.665, 8.688, 16.79], [9.191, 4.58, 22.869], [4.102, 4.278, 19.155], [5.927, 7.594, 19.589], [7.432, 6.761, 24.099], [2.816, 0.862, 12.899], [7.326, 1.077, 21.499], [5.68, 1.613, 23.546], [9.398, 4.396, 18.585], [7.768, 8.507, 18.932], [3.879, 8.281, 19.421], [5.731, 7.768, 17.588], [5.851, 9.741, 20.044], [3.923, 0.278, 23.378], [7.424, 0.277, 23.39], [5.679, 8.014, 23.965], [6.159, 10.183, 15.858], [3.536, 5.961, 20.411], [3.973, 2.979, 17.552], [8.791, 2.887, 15.95], [3.934, 9.2, 24.681], [0.37, 7.866, 18.667], [9.182, 1.61, 23.561], [0.488, 0.363, 19.486], [9.905, 1.4, 16.262], [3.798, 10.303, 19.872], [3.942, 5.572, 22.361], [2.251, 7.451, 16.775], [2.181, 1.614, 23.543], [7.559, 3.662, 21.182], [2.171, 7.107, 22.165], [7.632, 3.194, 18.997], [3.898, 3.609, 21.289], [9.164, 1.793, 19.84], [1.827, 9.486, 15.095], [2.136, 2.621, 21.704], [5.692, 4.586, 22.858], [5.67, 2.9, 19.715], [0.421, 0.276, 23.388], [5.673, 7.106, 22.159], [3.932, 6.759, 24.102], [4.094, 1.054, 21.52], [0.428, 9.196, 24.69], [1.26, 1.725, 15.462], [7.696, 0.03, 19.676], [7.422, 9.198, 24.69], [0.386, 6.284, 20.491], [2.191, 4.584, 22.86], [0.432, 6.755, 24.108], [7.292, 1.318, 18.189], [7.447, 5.57, 22.361], [0.434, 3.627, 21.351], [1.648, 10.29, 17.776], [2.662, 5.748, 14.526], [5.681, 9.678, 22.829], [2.636, 1.584, 17.4], [1.85, 9.464, 20.291], [5.845, 5.728, 16.864], [9.288, 7.585, 20.081], [5.703, 2.69, 21.761], [2.178, 8.009, 23.97], [2.32, 1.498, 19.706], [6.793, 3.931, 17.43], [0.481, 1.123, 21.545], [9.185, 7.102, 22.163], [9.176, 9.673, 22.844], [2.088, 7.451, 20.054], [9.62, 10.25, 17.478], [7.667, 6.4, 16.532], [9.201, 5.236, 15.515], [1.998, 4.227, 19.217], [0.993, 4.823, 16.698], [4.21, 0.385, 18.062], [5.93, 1.992, 16.208], [2.444, 5.787, 16.289], [0.375, 0.628, 12.68], [0.558, 4.01, 18.316], [9.865, 7.694, 15.757], [4.199, 9.07, 16.388], [3.769, 5.452, 17.336], [2.278, 0.569, 14.552], [7.79, 8.725, 16.386], [7.575, 6.459, 20.447], [4.187, 6.398, 13.82], [5.089, 5.184, 12.951], [0.59, 2.24, 17.898], [5.603, 4.348, 15.303], [5.633, 5.607, 18.969], [5.01, 7.051, 15.21]]}, "structure_after_r2SCAN": {"cell_angstrom": [10.5, 10.5, 30.0], "elements": "Si O Si O O O O Si Si Si O Si Si O O O O O Si O O O Si Si O O Si O O Si Si O Si O O O O O Si O O Si O O O O O Si Si O O O O Si Si O O O O O O Si Si O O O O Si O Si O O O Hf Hf O Hf Hf O Hf Hf O O O O O O O O O Hf Hf Hf O O O O O O O Hf Hf Hf Hf O O O O Hf O O O Hf O O Hf O O O O O Hf O O O O O Hf O O O O Hf O Hf Hf Hf Hf O O O O O Hf O O Pm O O O Pm Ge O Ge O Pm O Ge Pm O Ge O O O O O", "tags": "1111100100001101100111010101011000010011100001010010110000011100101110112221112112112111112221111212111212121111121222121121221211121111121112211111111111111111111111", "positions_angstrom": [[7.508, 6.873, 10.099], [9.093, 9.535, 12.632], [1.661, 4.205, 10.809], [4.136, 1.516, 15.427], [7.111, 0.41, 9.816], [4.228, 0.771, 6.257], [3.615, 0.023, 8.612], [10.222, 6.384, 10.396], [8.544, 1.323, 6.373], [1.654, 8.799, 6.877], [7.317, 7.693, 6.354], [6.32, 3.353, 6.409], [6.648, 4.746, 13.759], [7.012, 3.029, 10.677], [10.498, 6.438, 8.798], [8.687, 5.908, 10.623], [8.656, 1.694, 12.444], [3.289, 8.769, 6.708], [4.272, 9.977, 7.226], [6.192, 6.964, 10.997], [4.056, 7.128, 9.832], [8.115, 5.365, 13.707], [1.027, 1.058, 6.088], [5.837, 3.004, 9.489], [3.034, 5.487, 8.274], [4.921, 1.739, 10.006], [7.544, 6.204, 6.997], [10.522, 7.863, 11.032], [8.376, 9.32, 8.237], [5.725, 0.443, 10.643], [7.155, 2.234, 12.13], [3.107, 3.1, 7.383], [0.102, 6.146, 7.218], [7.594, 2.522, 5.824], [7.888, 10.376, 5.957], [9.54, 0.526, 14.776], [9.104, 5.886, 6.69], [1.35, 9.315, 8.419], [1.743, 1.368, 11.8], [9.686, 10.361, 10.227], [0.596, 5.331, 11.216], [2.081, 4.222, 7.918], [1.308, 1.248, 7.694], [0.946, 4.78, 6.911], [2.177, 1.953, 5.31], [1.491, 2.958, 11.784], [8.712, 1.345, 8.017], [4.865, 7.896, 11.013], [7.343, 9.203, 6.957], [6.665, 4.953, 6.416], [6.164, 0.931, 12.125], [1.139, 9.95, 5.83], [5.067, 9.472, 10.678], [3.926, 5.52, 9.629], [8.544, 0.18, 9.141], [5.803, 9.532, 7.349], [6.145, 2.661, 7.887], [0.892, 7.412, 6.569], [7.179, 6.339, 8.576], [6.686, 3.126, 13.393], [1.395, 3.7, 9.289], [9.536, 0.522, 13.16], [2.012, 0.276, 8.805], [4.918, 3.121, 5.572], [3.115, 4.894, 10.895], [10.025, 1.533, 5.728], [1.846, 0.774, 10.315], [9.384, 9.009, 11.13], [5.183, 4.495, 9.478], [3.613, 2.255, 6.083], [4.131, 7.814, 12.453], [8.073, 8.359, 10.469], [2.623, 10.226, 22.695], [9.629, 8.555, 23.825], [0.89, 6.118, 22.217], [9.921, 10.133, 20.184], [9.696, 3.183, 21.66], [1.278, 9.038, 16.626], [9.639, 5.129, 22.723], [4.531, 4.789, 19.023], [6.388, 8.149, 19.412], [7.88, 7.31, 23.953], [3.067, 1.091, 12.717], [7.784, 1.657, 21.361], [6.127, 2.163, 23.4], [9.822, 5.029, 18.484], [8.22, 9.001, 18.754], [4.398, 8.766, 19.668], [6.092, 8.353, 17.416], [6.304, 10.35, 19.745], [4.37, 0.827, 23.232], [7.871, 0.827, 23.244], [6.127, 8.563, 23.819], [6.693, 10.749, 15.747], [3.906, 6.417, 20.263], [4.481, 3.269, 17.532], [9.308, 3.339, 15.862], [4.382, 9.749, 24.535], [0.807, 8.381, 18.508], [9.63, 2.159, 23.416], [0.828, 0.89, 19.367], [10.333, 1.798, 16.215], [4.232, 10.783, 19.746], [4.39, 6.122, 22.216], [2.86, 7.869, 16.747], [2.629, 2.163, 23.398], [8.008, 4.238, 21.064], [2.618, 7.656, 22.019], [8.054, 3.835, 18.873], [4.335, 4.129, 21.185], [9.605, 2.385, 19.691], [2.523, 9.864, 15.039], [2.581, 3.165, 21.562], [6.14, 5.135, 22.712], [6.115, 3.579, 19.617], [0.869, 0.825, 23.242], [6.12, 7.655, 22.013], [4.379, 7.308, 23.956], [4.501, 1.589, 21.363], [0.875, 9.745, 24.544], [1.625, 2.108, 15.227], [8.158, 0.61, 19.421], [7.869, 9.748, 24.544], [0.836, 6.813, 20.352], [2.639, 5.133, 22.714], [0.88, 7.304, 23.962], [7.524, 2.03, 18.134], [7.895, 6.119, 22.215], [0.879, 4.17, 21.212], [1.576, 10.947, 17.428], [2.978, 6.041, 14.455], [6.128, 10.228, 22.683], [3.019, 2.022, 17.264], [2.271, 9.984, 20.022], [6.245, 6.303, 16.692], [9.732, 8.117, 19.93], [6.16, 3.243, 21.634], [2.626, 8.558, 23.824], [2.736, 1.968, 19.472], [7.313, 4.599, 17.273], [0.926, 1.665, 21.393], [9.632, 7.652, 22.017], [9.623, 10.222, 22.698], [2.532, 7.96, 19.93], [9.614, 10.96, 17.625], [8.005, 7.042, 16.223], [9.495, 5.676, 15.478], [2.43, 4.698, 19.046], [1.302, 5.426, 16.588], [4.271, 0.501, 17.8], [6.326, 2.548, 16.178], [2.85, 6.203, 16.198], [0.56, 0.689, 12.655], [0.959, 4.571, 18.186], [10.35, 8.207, 15.683], [4.811, 9.594, 15.999], [4.204, 5.723, 17.127], [2.748, 0.998, 14.453], [8.306, 9.304, 16.366], [8.009, 6.994, 20.299], [4.479, 6.623, 13.711], [5.429, 5.412, 12.89], [1.002, 2.86, 17.688], [5.995, 4.741, 15.243], [6.005, 6.212, 18.797], [5.306, 7.438, 15.024]]}, "notes_on_the_results": {"known_limit": "Where our DFT code holds a lanthanide's 4f shell in the core, it uses pslibrary's PAW files with an added f projector. That projector was set by agreement with VASP, so a repeat in VASP isn't wholly independent. "}, "run_times": ["melt and quench of 2 cells with the learned potential PET-MAD, 64 runs (166 atoms): 2,229 to 7,440 s each on 4 vCPUs (AMD EPYC, Intel Xeon).", "r²SCAN relaxation in our DFT code, 127 runs (166 atoms): 146 to 2,264 s each on 16 vCPUs (AMD EPYC, Intel Xeon).", "HSE06 single point in our DFT code, 4 runs (166 atoms): 524 to 1,050 s each on 16 vCPUs (AMD EPYC, Intel Xeon)."]}